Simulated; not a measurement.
{"formula": "Pt3Cu3Al2", "space_group": "Pmmm", "property": "orbital make-up of the electronic states", "method": {"name": "r²SCAN, with Löwdin's projections of the states", "program": "our DFT code", "known_error": "In our tests on 61 crystals, our DFT code and VASP agreed within 0.05 eV on a centre and 1 point on a share nine times in ten, but another choice of orbitals often changes a share by 10 to 60% of itself, and typically moves a centre by 0.1 eV, or by 0.3 for an early metal's d and 0.7 for a metal's p."}, "notes": ["Our DFT code projects the states on free atoms' orbitals, made orthogonal by Löwdin's method, and our own script averages over energy, so counts and shares are approximate.", "A shell's centre is the mean energy of the middle 80% of its filled states, over all its element's atoms, and its marks are the means around their 10% and 90% points. Its count includes its share of the bonds, so a formally empty shell has one too.", "Energies are from the Fermi level, and states are counted down to −12 eV, or −17 for Al 3p. A shell may have gaps between its marks, so its centre is a mean and needn't be a level. Weight in a distant band can pull a mark far out, and the centre too.", "Densities of states are of both spins, and are converged to about 5%, except beside narrow peaks and in dips. Those at the Fermi level are averaged over about 0.1 eV, so beside a steep edge they take in its tail.", "The rest of the states lies in shells that aren't named, such as most elements' outer s, or in no orbital, as between the atoms. Most metals' empty p shells aren't projected on, so their neighbours' counts and shares take in part of that weight.", "These states are calculated without spin–orbit coupling, which would split Pt 5d."], "structure": {"cell": {"a": 3.854, "b": 3.923, "c": 7.097}, "sites": [["Pt", "1a", 0, 0, 0], ["Pt", "1c", 0, 0, 0.5], ["Pt", "1f", 0.5, 0.5, 0], ["Cu", "1h", 0.5, 0.5, 0.5], ["Cu", "2r", 0, 0.5, 0.2565], ["Al", "2s", 0.5, 0, 0.2483]], "relaxed_in": "r²SCAN", "starting_structure": "a calculated one from the Alexandria database"}, "values": {"filled_shells": {"Pt 5d": {"electrons_per_atom": 9.1, "centre_eV": -4.07, "lower_mark_eV": -6.4, "upper_mark_eV": -1.7}, "Cu 3d": {"electrons_per_atom": 9.7, "centre_eV": -3.23, "lower_mark_eV": -5.0, "upper_mark_eV": -2.0}, "Al 3p": {"electrons_per_atom": 2.3, "centre_eV": -5.01, "lower_mark_eV": -8.2, "upper_mark_eV": -1.1}}, "states_at_the_fermi_level_per_eV_per_atom": 0.22, "mean_states_per_eV_per_atom_in_ranges_from_the_fermi_level": {"−1.5 to 0 eV": 0.37, "−0.3 to 0 eV": 0.21, "0 to 0.3 eV": 0.25, "0 to 1.5 eV": 0.31}, "shares_at_the_fermi_level_percent": {"Al 3p": 31, "Pt 5d": 28, "Cu 3d": 20, "the rest": 21}, "states_at_the_fermi_level_per_eV_per_atom_of_its_element": {"Pt 5d": 0.17, "Cu 3d": 0.12, "Al 3p": 0.27}}, "ground_state": {"method": "r²SCAN", "program": "our DFT code", "energy_above_hull_meV_per_atom": 35, "magnetic_order": "none"}, "notes_on_the_results": {"notes": ["Within 1.5 eV of the Fermi level the density of states, per eV and atom and averaged over about 0.1 eV, is highest (1.24) at the lower end of that range. Within 1.5 eV of the Fermi level it is lowest (0.21) at −0.10 eV."]}, "run_times": {"this_property": ["Our DFT code, r²SCAN single point with density of states (8 atoms, 405 k-points, 2,890-point k-mesh for the density of states): 18 s on 16 vCPUs (AMD EPYC)."]}}